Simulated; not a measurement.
{"formula": "HfCrFeAl", "space_group": "F-43m", "property": "surface energy and band edges", "of": {"face": "(1 1 0)", "termination": "HfCrFeAl, with HfCrFeAl at 2.18 Å beneath it as cut"}, "method": {"name": "r²SCAN on a slab, with HSE06 for the band edges that are marked so", "program": "dft"}, "notes": ["The cut breaks 14.8 Cr–Fe (3.09 Å), 14.8 Hf–Al (3.09 Å), 7.4 Cr–Al (2.67 Å), 7.4 Fe–Al (2.67 Å), 7.4 Hf–Cr (2.67 Å) and 7.4 Hf–Fe (2.67 Å) bonds per nm², for the two new faces together.", "The slab is bare and stoichiometric. A learned potential (PET-OMat) chose its cut and starting positions, from which r²SCAN relaxed it, with its middle held.", "The values leave out spin–orbit coupling.", "The remaining notes are on the crystal's structure and ground state.", "r²SCAN puts the magnetic metals Cr, Fe and Co too low in energy beside many of their compounds, so one that has been made can seem unstable, most of all where that element is among its competing phases.", "In an intermetallic compound, boride, carbide or silicide of a transition metal, the gap in r²SCAN can be too wide as well as too narrow.", "r²SCAN can choose the wrong magnetic order, or give one to a crystal that really has none."], "caution": "Some of these results are doubtful; see the notes after them.", "structure": {"cell": {"a": 6.174}, "sites": [["Hf", "4a", 0, 0, 0], ["Cr", "4c", 0.25, 0.25, 0.25], ["Fe", "4d", 0.75, 0.75, 0.75], ["Al", "4b", 0.5, 0.5, 0.5]], "relaxed_in": "r²SCAN", "starting_structure": "a calculated one from the Open Quantum Materials Database", "slab": {"atoms": 36, "thickness_A": 19.6, "surface_cell": {"a": 4.37, "b": 6.17, "gamma": 90.0}}}, "values": {"surface_energy_J_per_m2": null, "ionisation_energy_eV": null, "electron_affinity_eV": null}, "ground_state": {"method": "r²SCAN", "program": "dft", "energy_above_hull_meV_per_atom": 84, "magnetic_order": "ferrimagnetic"}, "notes_on_the_results": {"notes": ["The slab, or the cell that it's set against, may not have kept the crystal's state of spins and orbitals, since the slab has under a quarter of that cell's gap. So its figures are unreliable, and none is given as a value."], "on_the_method": {"known_error": "None applies, since it gives no value."}}, "run_times": {"this_property": ["The learned potential PET-OMat, first guess at the structure, which DFT may not use (4 atoms): 9 s on 4 vCPUs (AMD EPYC).", "The learned potential PET-OMat, screening and relaxations of candidate slabs, 3 runs (at most 96 atoms): from 24 s (1 face) to 61 s (8 faces) on 16 vCPUs, summing to 1.9 min.", "r²SCAN relaxation in a fixed cell, 12 runs (spin-polarised, cell with vacuum): from 2.6 min (16 atoms, 81 k-points, 4 steps) to 2.9 h (48 atoms, 45 k-points, 6 steps) on 16 vCPUs, summing to 6.4 h.", "r²SCAN relaxation in a fixed cell, with its SCF unconverged, 4 runs (spin-polarised, cell with vacuum): from 2.2 min (16 atoms, 36 k-points) to 15 min (32 atoms, 18 k-points) on 16 vCPUs (AMD EPYC), summing to 27 min.", "r²SCAN single point, 14 runs (spin-polarised): from 1.9 min (16 atoms, 169 k-points, cell with vacuum) to 3.8 h (48 atoms, 104 k-points, cell with vacuum) on 16 vCPUs, summing to 9.0 h.", "r²SCAN single point, 9 runs (spin-polarised): from 88 s (4 atoms, 490 k-points) to 19 min (4 atoms, 3,510 k-points) on 4 vCPUs, summing to 46 min.", "r²SCAN single point, 2 runs (spin-polarised, cell with vacuum): 16 min (32 atoms, 104 k-points) and 20 min (28 atoms, 169 k-points) on 32 vCPUs.", "HSE06 single point with band energies (4 atoms, 5×5×5 k-mesh, bands at 2 k-points, spin-polarised): 39 s on 16 vCPUs (Intel Xeon).", "HSE06 single point, 4 runs (spin-polarised): from 13 s (4 atoms, 5×5×5 k-mesh) to 5.5 h (32 atoms, 15 k-points, cell with vacuum) on 16 vCPUs, summing to 7.5 h.", "r²SCAN single point with band energies, 2 runs (4 atoms, bands at 1 k-point, spin-polarised): 9 s (5×5×5 k-mesh) and 15 s (7×7×7 k-mesh) on 4 vCPUs (AMD EPYC).", "HSE06 single point, with its SCF unconverged, 5 runs (spin-polarised, cell with vacuum): from 2.4 min (20 atoms, 25 k-points) to 9.4 min (32 atoms, 15 k-points) on 16 vCPUs, summing to 28 min.", "r²SCAN single point, with its SCF unconverged (48 atoms, 104 k-points, spin-polarised, cell with vacuum): 4.7 h on 16 vCPUs (AMD EPYC).", "r²SCAN single point, out of memory (48 atoms, 104 k-points, spin-polarised, cell with vacuum): 5 s on 32 vCPUs (AMD EPYC).", "Together these used 478 vCPU-hours.", "These runs were for 4 cuts of its faces together."]}}